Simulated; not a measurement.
{"formula": "V2Cr3Ge", "space_group": "P6_3/mmc", "property": "magnetic ground state among collinear orders", "method": {"name": "r²SCAN", "program": "dft", "known_error": "On metals of V to Ni other than oxides and halides in our tests, it told rightly whether a magnet has a net moment or is an antiferromagnet in 82 of 96, made strong magnets' net moments 14% too large on average, and gave moments to 13 of 22 that have no magnetic order. Its competing phases and elements may have used any of our builds. Put on one zero, their energies agreed within 0.13 meV per atom in nine of ten, but about one magnetic run in fifty ended in another state."}, "notes": ["r²SCAN puts the magnetic metals Cr, Fe and Co too low in energy beside many of their compounds, so one that has been made can seem unstable, most of all where that element is among its competing phases."], "values": {"magnetic_order": "none", "kind_of_order_is_decided_in_this_method": true, "net_moment_μB_per_formula_unit": 0.0}, "structure": {"cell": {"a": 4.699, "c": 7.94}, "sites": [["V", "4f", "1/3", "2/3", 0.0658], ["Cr", "6h", 0.8247, 0.6494, 0.25], ["Ge", "2a", 0, 0, 0]], "relaxed_in": "r²SCAN", "starting_structure": "a guess, made by putting other elements into a known structure and scaling its cell"}, "ground_state": {"method": "r²SCAN", "program": "dft", "energy_above_hull_meV_per_atom": 219}, "notes_on_the_results": {"notes": ["No lower state came from starting with parallel or opposed spins."]}}